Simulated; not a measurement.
{"formula": "Mg2HgZnS4", "space_group": "I-42m", "property": "point defect", "of": {"defect": "S vacancy"}, "method": {"name": "r²SCAN supercell at one k-point, searched from several starting structures in PBEsol, corrected for its size, and set against HSE06's band edges", "program": "VASP 6.6.1, with our DFT code for the band edges and the permittivity, and pydefect 0.10.1 for the correction", "known_error": "Seven anion vacancies' levels were 0.6 eV from measured ones on average; formation energies were 0.5 eV off for Schottky and Frenkel pairs, nearly all in halides, and a like calculation of neutral oxygen vacancies was 0.8 eV off."}, "notes": ["Charges from +2 to 0 were calculated, in a supercell of 48 atoms whose images lie 10.6 Å apart. There, at one mean-value k-point, away from Γ, VASP relaxed eight defect structures with PBEsol, and then, with r²SCAN, the best at each charge that the defect held. A relaxation stops, often at its first step in the second functional, once it is predicted to gain under 4 meV more in the first or 8 meV in the second, and that gain is counted. One that runs out of steps may have up to 50 meV left. The size correction (after Kumagai and Oba) uses a static permittivity of 9.2 to 9.3 by axis.", "The remaining notes are on the crystal's structure and ground state.", "The gap in r²SCAN is typically 20 to 30% too narrow, by our tests."], "caution": "Some of these results are doubtful; see the notes after them.", "values": {"host_band_gap_eV": 2.79, "stable_charges": [2, 0], "further_charges_may_be_stable": true, "transition_levels": [{"charges": "+2/0", "above_valence_band_eV": 1.28, "below_conduction_band_eV": 1.51}], "formation_energy_with_fermi_level_at_valence_band_top_eV": {"+2": -0.41, "+1": 1.38, "0": 2.15}, "formation_energy_with_fermi_level_in_mid_gap_eV": 2.15, "growth_for_these_energies": {"favours_the_defect": "most", "chemical_potentials_from_elements_at_0_K_eV": {"S": -0.48}, "in_equilibrium_with": ["the phases into which the crystal would decompose, in its place", "elemental Hg", "solid HgS from the Materials Project"]}, "opposite_growth": {"chemical_potentials_from_elements_at_0_K_eV": {"S": 0.0}, "in_equilibrium_with": ["the phases into which the crystal would decompose, in its place", "elemental S"], "adds_to_formation_energy_eV": 0.48}}, "structure": {"cell": {"a": 5.691, "c": 11.155}, "sites": [["Mg", "4d", 0, 0.5, 0.25], ["Hg", "2a", 0, 0, 0], ["Zn", "2b", 0, 0, 0.5], ["S", "8i", 0.2326, 0.2326, 0.374]], "relaxed_in": "r²SCAN", "starting_structure": "a calculated one from the Alexandria database"}, "ground_state": {"method": "r²SCAN", "program": "our DFT code", "energy_above_hull_meV_per_atom": 29, "magnetic_order": "none"}, "notes_on_the_results": {"notes": ["Aligned by the mean electrostatic potential, HSE06's valence-band top lies 0.43 eV below r²SCAN's, and its conduction-band bottom 0.18 eV above r²SCAN's, whose gap is 2.18 eV with the supercell's settings. These values leave out spin–orbit coupling, which hardly changes the ground state's gap. Unless it is said below, a deep level stays put while those edges move, so its depth changes by that edge's shift.", "The level (+2/0) takes more than one electron at once (negative U), and there the charge +1 lies 0.51 eV higher.", "At a charge of +2, its nearest Zn (at first 2.34 Å away) moves about 0.6 Å outwards, its 2 nearest Mg (at first 2.45 Å away) move about 0.6 Å outwards, and its nearest Hg (at first 2.57 Å away) moves about 0.6 Å outwards. At a charge of 0, one Hg atom nearby moves 1.2 Å towards the site, and then has 2 Mg at 2.98 Å and 3 S at 3.00 to 3.03 Å.", "These energies put the crystal 29 meV per atom above its competing phases of other formulas, which is within the functional's error, so it is taken as level with them, which narrows the chemical potentials' range or fixes them.", "No run was made at a negative charge, since the search stops where PBEsol shows no level of the defect's own for more electrons, so such a state isn't ruled out.", "With the Fermi level less than 0.20 eV above the valence-band top its energy is below zero, so it would form until it had pushed the Fermi level back.", "Only the nearest neighbours are listed, so longer bonds may be left out. HSE06 often makes so wide a gap too narrow, by a few tenths of an eV or, in the widest, by over 2 eV, so levels may lie further from one edge or both than is given, and one just inside the true gap may be missed. The edges' error also passes into the formation energies of charged states, and of those with a shallow or localised carrier."]}, "run_times": {"this_property": ["Our DFT code, r²SCAN single point (8 atoms, 75 k-points): 4 s on 4 vCPUs (AMD EPYC).", "Our DFT code, HSE06 single point (8 atoms, 75 k-points): 25 s on 16 vCPUs (AMD EPYC).", "Our DFT code, r²SCAN single point with band energies (8 atoms, 5×5×5 k-mesh, bands at 4 k-points): 6 s on 4 vCPUs (AMD EPYC).", "Our DFT code, r²SCAN DFPT Γ-point phonons, permittivity and Born charges with their ground state (8 atoms, 75 k-points, further k-points of its own for the field's response): 23 s on 16 vCPUs (AMD EPYC).", "pydefect, finite-size charge corrections, 7 runs: 2 to 3 s each on 4 vCPUs (AMD EPYC), summing to 18 s.", "Its runs, timed or not, include those on the perfect crystal, and any on an element, but not those behind its hull of competing phases."]}}